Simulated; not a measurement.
{"formula": "Gd7O12", "space_group": "R-3", "property": "relaxed structure and formation energy", "method": {"name": "r²SCAN", "program": "dft", "known_error": "On oxides and halides in our tests, it missed measured formation enthalpies by 0.07 eV per atom and volumes by 1% on average. Its competing phases and elements may have used any of our builds. Put on one zero, their energies agreed within 0.13 meV per atom in nine of ten, but about one magnetic run in fifty ended in another state."}, "notes": ["A learned potential took the relaxation's first steps, and DFT finished it. No distortion of lower symmetry was looked for, except any that an order of spins or orbitals brings, so the crystal may be unstable against one.", "The hull is built from a list of measured and predicted phases of these elements, in the same method. Most of those were relaxed by a learned potential and then loosely by DFT, which in a few left the potential's cell as it was.", "The states at the Fermi level are averaged over about 0.1 eV.", "A label such as Gd1 counts that element's sites, in the structure's order.", "The formation energy is relative to ferromagnetic hcp Gd and O₂ molecules.", "Our list of phases has no other structure of this formula, so none was compared.", "Without a U, r²SCAN can turn an insulating oxide or halide with moments into a metal.", "r²SCAN can choose the wrong magnetic order in a metal."], "structure": {"cell": {"a": 10.128, "c": 9.418}, "sites": [["Gd", "3a", 0, 0, 0], ["Gd", "18f", 0.0475, 0.2581, 0.6507], ["O", "18f", 0.0373, 0.2206, 0.3987], ["O", "18f", 0.0457, 0.2161, 0.8921]], "relaxed_in": "r²SCAN", "before_relaxation": {"source": "a guess, made by putting other elements into another crystal's structure, and relaxing or resizing it with learned potentials", "space_group": "R-3", "cell": {"a": 10.16, "c": 9.466}, "sites": [["Gd", "3a", 0, 0, 0], ["Gd", "18f", 0.0415, 0.2554, 0.6442], ["O", "18f", 0.0342, 0.2205, 0.3985], ["O", "18f", 0.0535, 0.2177, 0.8892]]}}, "values": {"formation_energy_eV_per_atom": -3.34, "energy_above_hull_meV_per_atom": 99, "cohesive_energy_eV_per_atom": 6.62, "band_gap_eV": 0.0, "states_at_fermi_level_per_eV_per_atom": 0.5, "unenhanced_sommerfeld_coefficient_mJ_per_K2_per_mol_of_atoms": 1.17, "density_g_per_cm3": 7.7, "volume_Å3_per_atom": 14.68, "magnetic_order": "ferromagnetic", "kind_of_order_is_decided_in_this_method": true, "net_moment_μB_per_formula_unit": 46.0, "dimensions_of_bonding": 3, "is_polar": false, "nearest_neighbours_Å": {"Gd–O": 2.24}, "neighbours": {"Gd1": "6 O at 2.24 Å [GdO₆ octahedron, angles 79 to 101°]", "Gd2": "7 O at 2.28 to 2.52 Å", "O1": "4 Gd at 2.28 to 2.40 Å", "O2": "4 Gd at 2.24 to 2.52 Å"}, "shortest_distances_of_other_pairs_Å": {"Gd–Gd": 3.66}, "lowest_mixture_of_other_formulas": [{"formula": "Gd2O3", "space_group": "Ia-3", "share_of_atoms": 0.526, "formation_energy_eV_per_atom": -3.722, "structure_is_from": "the Materials Project"}, {"formula": "GdO2", "space_group": "C2/m", "share_of_atoms": 0.474, "formation_energy_eV_per_atom": -3.124, "structure_is_by_analogy": true}], "energy_above_that_mixture_meV_per_atom": 99}, "notes_on_the_results": {"notes": ["Through its 6 O, Gd1 shares edges with 6 Gd, and corners with 6 Gd (Gd–O–Gd 127°). Through its 7 O, Gd2 shares edges with 9 Gd, and corners with 3 Gd.", "The relaxed crystal is itself among the listed phases, one built by analogy with a form of Tb₇O₁₂."]}, "run_times": {"relaxation_and_ground_state": ["The learned potential PET-OMat, first guess at the structure, which DFT may not use (19 atoms): 7 s on 4 vCPUs (Intel Xeon).", "r²SCAN single point (19 atoms, 54 k-points, spin-polarised): 14 s on 4 vCPUs (AMD EPYC).", "r²SCAN single point, 14 runs (spin-polarised): from 6 s (19 atoms, 128 k-points, light settings) to 73 s (19 atoms, 360 k-points) on 16 vCPUs (AMD EPYC), summing to 5.8 min.", "r²SCAN relaxation, 3 runs (19 atoms, 160 k-points, spin-polarised): from 19 s (6 steps) to 90 s (11 steps) on 16 vCPUs (AMD EPYC), summing to 2.2 min.", "r²SCAN single point with band energies, 2 runs (19 atoms, 325 k-points, spin-polarised): 21 s (bands at 19 k-points) and 33 s (bands at 156 k-points) on 16 vCPUs (AMD EPYC).", "Together these used 2.4 vCPU-hours."]}}